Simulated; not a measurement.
{"formula": "Rb2NpO2F4", "space_group": "C2/m", "property": "refractive index and optical absorption", "method": {"name": "r²SCAN by independent particles, moved to HSE06's gap, without excitons, local fields, phonons or spin–orbit coupling", "program": "dft", "known_error": "We have no test on magnets, and in our tests on 54 other crystals with direct gaps over 1.2 eV, it missed the refractive index measured below the gap by 3% on average."}, "notes": ["Spin–orbit coupling, which is left out, splits a partly filled f shell, and may change the gap and this spectrum markedly.", "The onsets share the error of HSE06's gap. We have no test on such magnets, and in our tests on four magnetic dioxides of actinides HSE06 missed the measured gap by 0.3 eV on average.", "Coordinates of k are in the reciprocal axes of the conventional cell.", "The remaining notes are on the crystal's structure and ground state.", "A partly filled 5f shell has several states in r²SCAN, and a calculation can end in one that is up to 0.1 eV per atom above the lowest, with another gap and another ranking of the magnetic orders.", "The ground state's moments on neptunium are the spins alone, without the orbital moments that spin–orbit coupling brings. The real moments on neptunium, and their order, may be quite different, or they may vanish.", "r²SCAN puts the filled 5f levels of neptunium too high and the empty ones too low, so the real gap may be much wider than r²SCAN's, as it was by 1.5 to 2 eV in our tests of three dioxides.", "With spin–orbit coupling a gap in r²SCAN is usually too narrow, so it needn't be nearer the real one than the gap without.", "r²SCAN can choose the wrong magnetic order, or give one to a crystal that really has none."], "caution": "Some of these results are doubtful; see the notes after them.", "values": {"refractive_index_at_long_wavelengths": 1.58, "electronic_permittivity": 2.5, "refractive_index_at_589_nm": 1.59, "refractive_index_at_589_nm_by_polarisation": {"at 35° from c": 1.53, "along b": 1.55, "at 37° from a": 1.7}, "birefringence_at_long_wavelengths": 0.165, "birefringence_at_589_nm": 0.17, "abbe_number": 64, "onset_of_direct_absorption_at_1_per_μm_eV": 6.42, "onset_above_band_gap_eV": 2.21, "onset_of_direct_absorption_at_10_per_μm_eV": 6.61, "direct_absorption_at_589_nm_per_μm": 0, "efficiency_of_an_ideal_solar_cell_0.5_μm_thick_by_direct_absorption_percent": 0.0}, "structure": {"cell": {"a": 10.532, "b": 6.394, "c": 4.777, "beta": 91.91}, "sites": [["Rb", "4i", 0.3377, 0, 0.6979], ["Np", "2a", 0, 0, 0], ["O", "4i", 0.1347, 0, 0.2387], ["F", "8j", 0.0916, 0.253, 0.7758]], "relaxed_in": "r²SCAN", "starting_structure": "a calculated one, made by putting other elements into a structure from the Materials Project or the Crystallography Open Database and relaxing it with the learned potential PET-OMat"}, "ground_state": {"method": "r²SCAN", "program": "dft", "energy_above_hull_meV_per_atom": 0, "magnetic_order": "ferromagnetic", "kind_of_order_is_decided_in_this_method": false}, "notes_on_the_results": {"notes": ["Every transition is moved up by 2.52 eV, which makes the least direct gap 4.21 eV, as in HSE06. That is also its band gap.", "The transition across r²SCAN's least direct gap, at the zone-boundary point k = (0.5, 0.5, 0), is forbidden or nearly so: its Kane energy 2|p|²/m is under 0.01 eV. No transition at that point up to 3.0 eV higher has a mean Kane energy of 1 eV.", "Direct absorption that is under 1 per μm, but can still matter in a thick piece, begins at the least direct gap of 4.21 eV.", "Some polarisation reaches 1 per μm at 5.83 eV, and each has done so by 6.42 eV. But they don't all reach it at once until 6.78 eV.", "Up to 11 eV, the mean ε₂, smoothed by 0.1 eV, has 7 peaks, of which the lowest in energy and the most prominent are 1.1 at 6.8 eV, 2.3 at 8.2 eV, 3.2 at 8.7 eV and 1.2 at 10.3 eV.", "The shift exceeds the gap that it corrects, so the strength of the absorption near the edge is uncertain. Where that absorption is strong, the index is uncertain too, even at long wavelengths. In a magnet one shift for all transitions is crude, and those within an ion's own shell, which colour many such crystals, are missing. With Np, spin–orbit coupling could lower the edge by anything from almost nothing to about 1.2 eV, and no value from this spectrum is corrected for that. If p, d or f levels of Np form a band edge, spin–orbit coupling mixes them, which can brighten a weak or forbidden transition, though not one that parity forbids, and can shrink the spread between polarisations. r²SCAN misplaces the f levels of Np, so the transitions from or to them are unreliable.", "The remaining notes are on the crystal's structure and ground state.", "The magnetic order is undecided, since the lowest states are too close to rank with confidence."]}, "run_times": {"this_property": ["HSE06 single point with band energies, 2 runs (9 atoms, 50 k-points, bands at 6 k-points, spin-polarised): 80 to 84 s each on 16 vCPUs (AMD EPYC).", "PBEsol+U single point, 2 runs (9 atoms, 18 k-points, spin-polarised): 8 to 13 s each on 4 vCPUs (Intel Xeon).", "PBEsol+U search for the lowest filling of the orbitals (9 atoms, 18 k-points, spin-polarised, light settings): 18 s on 4 vCPUs (Intel Xeon).", "r²SCAN single point with independent-particle optics, 2 runs (9 atoms, 240 k-points, spin-polarised): 18 s (1 k-point for the optics, 27 empty bands) and 2.8 min (45 empty bands, k·p interpolation between the k-points) on 16 vCPUs.", "Together these used 96 vCPU-minutes."]}}